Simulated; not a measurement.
{"formula": "Mg2Pt4Al3", "space_group": "Cmce", "property": "orbital make-up of the electronic states", "method": {"name": "r²SCAN, with Löwdin's projections of the states", "program": "our DFT code", "known_error": "In our tests on 61 crystals, our DFT code and VASP agreed within 0.05 eV on a centre and 1 point on a share nine times in ten, but another choice of orbitals often changes a share by 10 to 60% of itself, and typically moves a centre by 0.1 eV, or by 0.3 for an early metal's d and 0.7 for a metal's p."}, "notes": ["Our DFT code projects the states on free atoms' orbitals, made orthogonal by Löwdin's method, and our own script averages over energy, so counts and shares are approximate.", "A shell's centre is the mean energy of the middle 80% of its filled states, over all its element's atoms, and its marks are the means around their 10% and 90% points. Its count includes its share of the bonds, so a formally empty shell has one too.", "Energies are from the Fermi level, and states are counted down to −12 eV, or −17 for Al 3p. A shell may have gaps between its marks, so its centre is a mean and needn't be a level. Weight in a distant band can pull a mark far out, and the centre too.", "Densities of states are of both spins, and are converged to about 5%, except beside narrow peaks and in dips. Those at the Fermi level are averaged over about 0.1 eV, so beside a steep edge they take in its tail.", "The rest of the states lies in shells that aren't named, such as most elements' outer s, or in no orbital, as between the atoms. Most metals' empty p shells aren't projected on, so their neighbours' counts and shares take in part of that weight.", "These states are calculated without spin–orbit coupling, which would split Pt 5d."], "structure": {"cell": {"a": 5.564, "b": 14.807, "c": 7.138}, "sites": [["Mg", "8f", 0, 0.096, 0.407], ["Pt", "8e", 0.25, 0.4365, 0.25], ["Pt", "8f", 0, 0.175, 0.035], ["Al", "4a", 0, 0, 0], ["Al", "8e", 0.25, 0.2673, 0.25]], "relaxed_in": "r²SCAN", "starting_structure": "a calculated one from the Alexandria database"}, "values": {"filled_shells": {"Pt 5d": {"electrons_per_atom": 9.2, "centre_eV": -3.83, "lower_mark_eV": -5.7, "upper_mark_eV": -2.1}, "Al 3p": {"electrons_per_atom": 2.4, "centre_eV": -4.17, "lower_mark_eV": -7.5, "upper_mark_eV": -0.8}}, "states_at_the_fermi_level_per_eV_per_atom": 0.32, "mean_states_per_eV_per_atom_in_ranges_from_the_fermi_level": {"−1.5 to 0 eV": 0.31, "−0.3 to 0 eV": 0.31, "0 to 0.3 eV": 0.32, "0 to 1.5 eV": 0.29}, "shares_at_the_fermi_level_percent": {"Al 3p": 40, "Pt 5d": 26, "the rest": 34}, "states_at_the_fermi_level_per_eV_per_atom_of_its_element": {"Pt 5d": 0.19, "Al 3p": 0.38}}, "ground_state": {"method": "r²SCAN", "program": "our DFT code", "energy_above_hull_meV_per_atom": 69, "magnetic_order": "none"}, "notes_on_the_results": {"notes": ["Within 1.5 eV of the Fermi level the density of states, per eV and atom and averaged over about 0.1 eV, is highest (0.40) at the lower end of that range. Within 1.5 eV of the Fermi level it is lowest (0.25) at +0.50 eV."]}, "run_times": {"this_property": ["Our DFT code, r²SCAN single point with density of states (18 atoms, 245 k-points, 1,521-point k-mesh for the density of states): 46 s on 16 vCPUs (AMD EPYC)."]}}